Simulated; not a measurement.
{"formula": "Ba5In2O2", "space_group": "C2/m", "property": "phonon-limited electrical resistivity", "method": {"name": "An attempt at harmonic phonons and their coupling to the electrons by linear response in r²SCAN, without spin–orbit coupling", "program": "dft", "known_error": "In our tests, several metals that have been made had an imaginary phonon in PBEsol, and of the 48 that didn't, three had one in r²SCAN."}, "notes": ["The second relaxation and the linear response have no dispersion forces."], "values": {"resistivity_300K_microohm_cm": null}, "structure": {"cell": {"a": 14.38, "b": 5.868, "c": 7.329, "beta": 97.22}, "sites": [["Ba", "2a", 0, 0, 0], ["Ba", "4i", 0.1567, 0, 0.566], ["Ba", "4i", 0.3302, 0, 0.0689], ["In", "4i", 0.4377, 0, 0.6396], ["O", "4i", 0.1682, 0, 0.9028]], "relaxed_in": "r²SCAN+rVV10", "starting_structure": "a calculated one from the Alexandria database"}, "ground_state": {"method": "r²SCAN+rVV10", "program": "dft", "energy_above_hull_meV_per_atom": 61, "magnetic_order": "none"}, "notes_on_the_results": {"notes": ["No value is given. In r²SCAN it has an imaginary harmonic phonon, of 10.2i meV at Γ. The crystal may distort, or be held by its atoms' own motion, or the functional may be wrong. In that phonon, O has 95% of the atoms' mean square displacement. That displacement is 100% along b. Of the mean square motion between O and its nearest neighbours (Ba), nearly all is across the bonds. For the linear response, the crystal was first relaxed again in r²SCAN, where its volume is 2.5% larger."]}, "run_times": {"this_property": ["r²SCAN single point (9 atoms, 36 k-points): 11 s on 4 vCPUs (Intel Xeon).", "r²SCAN single point (9 atoms, 320 k-points): 12 s on 16 vCPUs (Intel Xeon).", "r²SCAN relaxation (9 atoms, 162 k-points, 6 steps): 10 s on 16 vCPUs (AMD EPYC).", "r²SCAN DFPT electron–phonon coupling with its ground state, Boltzmann resistivity and Eliashberg equations, stopped early after an imaginary phonon (9 atoms, 162 k-points, 6-point q-mesh): 6.5 min on 60 vCPUs (Intel Xeon).", "Together these used 6.7 vCPU-hours."]}}